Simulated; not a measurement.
{"formula": "In2SeS2", "space_group": "I4_1md", "property": "infrared spectrum", "method": {"name": "r²SCAN+rVV10, from the harmonic vibrations at Γ and the Born charges, with the response to a field in r²SCAN", "program": "dft", "known_error": "In our tests of r²SCAN on 200 measured infrared and Raman lines of 41 crystals, half of the frequencies were within 1.6% and nine in ten within 7%, soft ones worst, but no intensity was compared with a measurement."}, "notes": ["By symmetry, the optical modes are 5B1 + 2B2, seen in Raman spectra alone; 4A1 + 7E, seen in both Raman and infrared spectra; and 2A2, seen in neither.", "Only a few kinds of bond are examined in naming a mode's motion, so it may also stretch others.", "The lines are at their harmonic, transverse frequencies. Stability away from Γ wasn't calculated. Intensities are areas, averaged over directions and for a mole of the formula as it's written. A relative one has the largest as 100, and is null where symmetry forbids the line. Brackets give the direction of the field that is absorbed. Only the main shares of the kinetic energy are given.", "The remaining notes are on the crystal's structure and ground state.", "The gap in r²SCAN+rVV10 is typically 20 to 30% too narrow, by our tests."], "structure": {"cell": {"a": 7.324, "c": 11.245}, "sites": [["In", "8b", 0, 0.234, 0], ["Se", "4a", 0, 0, 0.6066], ["S", "8b", 0, 0.2499, 0.2194]], "relaxed_in": "r²SCAN+rVV10", "starting_structure": "a calculated one, made by putting other elements into a structure from the Materials Project or the Crystallography Open Database and relaxing it with the learned potential PET-OMat"}, "values": {"infrared_active_lines": 11, "strongest_line_cm-1": 244, "its_intensity_km_per_mol": 405, "total_intensity_km_per_mol": 1124, "highest_polar_longitudinal_frequency_cm-1": 332, "lines": [{"frequency_cm-1": 31, "symmetry": "B2", "relative_intensity": null, "raman_active": true, "kinetic_energy": "In 83%, S 17%"}, {"frequency_cm-1": 41, "symmetry": "E (⊥ c)", "relative_intensity": 0, "raman_active": true, "kinetic_energy": "In 65%, Se 27%"}, {"frequency_cm-1": 47, "symmetry": "E (⊥ c)", "relative_intensity": 3, "raman_active": true, "kinetic_energy": "Se 77%, In 19%"}, {"frequency_cm-1": 74, "symmetry": "B1", "relative_intensity": null, "raman_active": true, "kinetic_energy": "In 49%, Se 45%"}, {"frequency_cm-1": 77, "symmetry": "A2", "relative_intensity": null, "raman_active": false, "kinetic_energy": "In 90%"}, {"frequency_cm-1": 86, "symmetry": "E (⊥ c)", "relative_intensity": 1, "raman_active": true, "kinetic_energy": "In 69%, S 25%"}, {"frequency_cm-1": 110, "symmetry": "A1 (∥ c)", "relative_intensity": 6, "raman_active": true, "kinetic_energy": "In 66%, Se 27%"}, {"frequency_cm-1": 160, "symmetry": "B1", "relative_intensity": null, "raman_active": true, "kinetic_energy": "In 80%, S 16%"}, {"frequency_cm-1": 211, "symmetry": "A1 (∥ c)", "relative_intensity": 0, "raman_active": true, "kinetic_energy": "Se 49%, In 28%, S 22%", "motion": "stretches In–Se"}, {"frequency_cm-1": 218, "symmetry": "B1", "relative_intensity": null, "raman_active": true, "kinetic_energy": "Se 52%, In 42%", "motion": "stretches In–Se"}, {"frequency_cm-1": 219, "symmetry": "E (⊥ c)", "relative_intensity": 62, "raman_active": true, "kinetic_energy": "Se 62%, In 30%", "motion": "stretches In–Se"}, {"frequency_cm-1": 228, "symmetry": "B2", "relative_intensity": null, "raman_active": true, "kinetic_energy": "S 83%, In 17%", "motion": "stretches In–S"}, {"frequency_cm-1": 244, "symmetry": "E (⊥ c)", "relative_intensity": 100, "raman_active": true, "kinetic_energy": "S 80%", "motion": "stretches In–S"}, {"frequency_cm-1": 253, "symmetry": "A2", "relative_intensity": null, "raman_active": false, "kinetic_energy": "S 90%", "motion": "stretches In–S"}, {"frequency_cm-1": 278, "symmetry": "E (⊥ c)", "relative_intensity": 24, "raman_active": true, "kinetic_energy": "S 71%, In 28%", "motion": "stretches In–S"}, {"frequency_cm-1": 293, "symmetry": "A1 (∥ c)", "relative_intensity": 79, "raman_active": true, "kinetic_energy": "S 78%, In 21%", "motion": "stretches In–S"}, {"frequency_cm-1": 294, "symmetry": "B1", "relative_intensity": null, "raman_active": true, "kinetic_energy": "S 81%, In 19%", "motion": "stretches In–S"}, {"frequency_cm-1": 307, "symmetry": "E (⊥ c)", "relative_intensity": 0, "raman_active": true, "kinetic_energy": "S 86%", "motion": "stretches In–S"}, {"frequency_cm-1": 310, "symmetry": "A1 (∥ c)", "relative_intensity": 0, "raman_active": true, "kinetic_energy": "S 76%, In 22%", "motion": "stretches In–S"}, {"frequency_cm-1": 354, "symmetry": "B1", "relative_intensity": null, "raman_active": true, "kinetic_energy": "S 90%", "motion": "stretches In–S"}]}, "ground_state": {"method": "r²SCAN+rVV10", "program": "dft", "energy_above_hull_meV_per_atom": 70, "magnetic_order": "none"}, "notes_on_the_results": {"notes": ["The Born charges, as means over directions and each element's atoms, are 2.54 for In, −1.42 for Se and −1.83 for S. A line's dipole needn't follow from the mean Born charges, since their principal values run from 1.77 to 3.68 for In, from −2.52 to −0.67 for Se and from −2.32 to −1.09 for S."]}, "run_times": {"this_property": ["r²SCAN+rVV10 finite-difference Γ-point phonons with their ground state (10 atoms, 75 k-points): 53 s on 16 vCPUs (AMD EPYC).", "r²SCAN DFPT permittivity and Born charges with their ground state (10 atoms, 75 k-points, further k-points of its own for the field's response): 13 s on 16 vCPUs (AMD EPYC).", "Together these used 18 vCPU-minutes."]}}